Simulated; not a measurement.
{"formula": "Li3Ba2TaN4", "space_group": "C2/c", "property": "band gap under pressure", "method": {"name": "r²SCAN, from cells of slightly less and more volume with the shape and atoms relaxed, at 0 K", "program": "dft", "known_error": "In our tests of r²SCAN on nine mostly stiff crystals without moments, the gap's dE/d ln V was on average 1.0 eV from the measured one and its dE/dP 7 meV per GPa, though a soft crystal's error per GPa can be many times that."}, "notes": ["The slopes leave out spin–orbit coupling, which can change them.", "The remaining notes are on the crystal's structure and ground state.", "The gap in r²SCAN is typically 20 to 30% too narrow, by our tests."], "caution": "Some of these results are doubtful; see the notes after them.", "structure": {"cell": {"a": 11.253, "b": 5.655, "c": 11.063, "beta": 118.79}, "sites": [["Li", "4e", 0, 0.1142, 0.25], ["Li", "8f", 0.1788, 0.2103, 0.5451], ["Ba", "8f", 0.1514, 0.2794, 0.1107], ["Ta", "4e", 0, 0.6345, 0.25], ["N", "8f", 0.078, 0.1631, 0.6629], ["N", "8f", 0.1373, 0.4276, 0.387]], "relaxed_in": "r²SCAN", "starting_structure": "a calculated one from the Materials Project"}, "values": {"gap_slope_with_pressure_meV_per_GPa": 33.3, "gap_slope_with_log_volume_eV": -2.28, "least_direct_gap_slope_with_log_volume_eV": -2.82, "hydrostatic_bulk_modulus_GPa": 68.3}, "ground_state": {"method": "r²SCAN", "program": "dft", "energy_above_hull_meV_per_atom": 0, "band_gap_eV": 2.83, "band_gap_with_spin_orbit_eV": 2.83, "magnetic_order": "none"}, "notes_on_the_results": {"notes": ["With 2% less and more volume (steps of 0.02 in ln V), and the shape and atoms relaxed, the pressure changes by +1.39 and −1.34 GPa, which is a bulk modulus of 68.3 GPa. Each 1% of volume changes a by 0.20%, b by 0.47% and c by 0.32%, and the angles too.", "The r²SCAN gap changes by +47 meV when squeezed and by −44 meV when stretched, so dE/d ln V is −2.28 eV and dE/dP is 33.3 meV per GPa.", "The least direct gap changes by +58 meV when squeezed and by −55 meV when stretched, so its dE/d ln V is −2.82 eV and its dE/dP is 41.2 meV per GPa.", "Its elastic constants didn't settle whether the structure is mechanically stable, and these results are for it with its symmetry kept."]}, "run_times": {"this_property": ["r²SCAN relaxation in a fixed cell, 7 runs (20 atoms, 128 k-points): from 17 s (3 steps) to 29 s (6 steps) on 16 vCPUs (AMD EPYC), summing to 2.5 min.", "r²SCAN single point with band energies, 3 runs (20 atoms, bands at 42 k-points): from 8 s (32 k-points) to 8 s (30 k-points) on 16 vCPUs (AMD EPYC), summing to 24 s.", "Together these used 47 vCPU-minutes."]}}